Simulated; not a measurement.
{"formula": "Hf2N2Se", "space_group": "P6_3/mmc", "property": "point defect", "of": {"defect": "Se on N's site"}, "method": {"name": "HSE06 supercell at one k-point, with the atoms held where r²SCAN left them after a search in PBEsol, and corrected for its size", "program": "VASP 6.6.1, with our DFT code for the band gap and the permittivities, and pydefect 0.10.1 for the correction"}, "notes": ["Charges from +1 to −1 were calculated, in a supercell of 70 atoms whose images lie 9.6 Å apart. There, at one mean-value k-point, away from Γ, VASP relaxed ten defect structures with PBEsol, and then, with r²SCAN, the best at each charge that the defect held. A relaxation stops, often at its first step in the second functional, once it is predicted to gain under 4 meV more in the first or 8 meV in the second, and that gain is counted. One that runs out of steps may have up to 50 meV left. The size correction (after Kumagai and Oba) uses a static permittivity of 18 to 28 by axis.", "Only the nearest neighbours are listed, so longer bonds may be left out.", "A shallow level's depth isn't the hybrid's own, since the model takes its mass and permittivity from the study in r²SCAN."], "caution": "Some of these results are doubtful; see the notes after them.", "structure": {"cell": {"a": 3.616, "c": 13.185}, "sites": [["Hf", "4f", "1/3", "2/3", 0.0981], ["N", "4f", "1/3", "2/3", 0.5659], ["Se", "2b", 0, 0, 0.25]], "relaxed_in": "r²SCAN", "starting_structure": "a calculated one from the Open Quantum Materials Database"}, "values": {"host_band_gap_eV": 1.47, "stable_charges": [1, 0], "transition_levels": [{"charges": "+1/0", "above_valence_band_eV": 1.46, "below_conduction_band_eV": 0.01, "kind": "shallow donor"}]}, "ground_state": {"method": "r²SCAN", "program": "our DFT code", "energy_above_hull_meV_per_atom": 0, "magnetic_order": "none"}, "notes_on_the_results": {"notes": ["VASP then ran HSE06 on two of the defect's structures and on the perfect cell, with the atoms held. Those are the states that were stable in r²SCAN or might become so, and the hybrid hasn't tested any other charge. The valence-band top is the perfect cell's highest level, moved by r²SCAN's step from its k-point to the true top, and the gap of 1.5 eV is HSE06's by our DFT code. These values leave out spin–orbit coupling, which narrows the ground state's gap by 0.04 eV.", "As the Fermi level rises through the gap, the defect's charge goes from +1 to 0. (+1/0) is shallow: no deeper state of its electron was found, and a hydrogen-like model with a calculated band mass of 0.43 free-electron masses binds it by roughly 0.014 eV. No negative state was found to be stable in the gap.", "Counting from the valence-band top, the study from r²SCAN's energies, in the same gap, has (+1/0) shallow, about 0.014 eV from the conduction-band bottom by a hydrogen-like model.", "At a charge of +1, it has 4 Hf at 2.45 to 2.53 Å and 3 N at 2.85 Å, where N had 4 Hf at 2.13 to 2.16 Å and 3 N at 2.72 Å.", "At a charge of −1 the extra electrons spread widely from each of the search's usual starting structures that settled in PBEsol, whose conduction band lies too low. So four distorted starting structures were relaxed again at a k-point where that band lies 0.94 eV higher. None gave a settled structure with those electrons localised in the gap. A DX centre isn't ruled out.", "The remaining notes are on the crystal's structure and ground state.", "An estimate puts this formula's other structure higher. It rests on a stored DFT result in VASP's r²SCAN+rVV10, shifted by a fit to the scale of our DFT code's r²SCAN. Only the shift depends on a structure that a learned potential relaxed.", "At its size, the gap in r²SCAN is typically 20 to 40% too narrow, by our tests, and can be under half the real one."], "on_the_method": {"known_error": "This sort of defect wasn't checked systematically, but donors' levels deeper than 0.1 eV were 0.3 eV from measured ones on average, and anion vacancies' 0.5 eV."}}, "run_times": {"this_property": ["Our DFT code, r²SCAN single point (10 atoms, 98 k-points): 5 s on 4 vCPUs (AMD EPYC).", "Our DFT code, HSE06 single point with band energies (10 atoms, 128 k-points, bands at 1 k-point): 47 s on 16 vCPUs (AMD EPYC).", "Our DFT code, r²SCAN single point with band energies (10 atoms, 192 k-points, bands at 4 k-points): 5 s on 4 vCPUs (AMD EPYC).", "Our DFT code, r²SCAN DFPT Γ-point phonons, permittivity and Born charges with their ground state (10 atoms, 128 k-points, further k-points of its own for the field's response): 25 s on 16 vCPUs (AMD EPYC).", "pydefect, finite-size charge corrections, 12 runs: 2 to 4 s each on 4 vCPUs, summing to 29 s.", "Its runs, timed or not, include those on the perfect crystal, and the semilocal search for the defect's structures."]}}